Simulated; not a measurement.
{"formula": "Sm2BiO2", "space_group": "I4/mmm", "property": "surface energy and work function", "of": {"face": "(0 0 1)", "terminations": ["Sm, with 2 O at 1.15 Å beneath it as cut", "Bi, with Sm at 2.29 Å beneath it as cut"]}, "method": {"name": "r²SCAN on a slab", "program": "our DFT code", "known_error": "In our r²SCAN tests, work functions were 0.2 eV too low on average and up to 0.7 (37 faces of 16 crystals), and five elements' mean surface energies within 21% of measurement; compounds' are untested."}, "notes": ["The surface stress is rough: in our test on one face of a metal, it went from 0.8 to 1.9 N/m with the mesh and the thickness.", "The cut breaks 25.6 Sm–Bi (3.61 Å) bonds per nm², for the two new faces together.", "The slab's two sides differ, so its energy and stress are their means, and any pair of numbers is in the order of the terminations.", "The slab is bare and stoichiometric. A learned potential (PET-OMat) chose its cut and starting positions, from which r²SCAN relaxed it, with its middle held. A reconstruction may have been missed, and no other thickness was tried.", "The values leave out spin–orbit coupling.", "The remaining notes are on the crystal's structure and ground state.", "Sm is calculated as trivalent, with its 4f electrons held in the core, so their moment and levels are left out. Its PAW file is pslibrary's, regenerated with an added f projector that was set by agreement with VASP.", "The ground state's values with spin–orbit coupling are our DFT code's without it, plus the changes that VASP finds in r²SCAN, since our DFT code can't add it with our PAW files that hold 4f electrons in the core."], "structure": {"cell": {"a": 3.95, "c": 13.775}, "sites": [["Sm", "4e", 0, 0, 0.3337], ["Bi", "2a", 0, 0, 0], ["O", "4d", 0, 0.5, 0.25]], "relaxed_in": "r²SCAN", "starting_structure": "a calculated one from the Materials Project", "slab": {"atoms": 20, "thickness_A": 13.8, "surface_cell": {"a": 3.95, "b": 7.9, "gamma": 90.0}}}, "values": {"mean_surface_energy_J_per_m2": 1.29, "work_function_eV": [3.85, 4.97], "mean_tensile_surface_stress_averaged_over_directions_N_per_m": -0.4, "outer_atoms_move_out_from_slab_middle_A": [{"Sm": -0.21}, {"Bi": 0.27}]}, "ground_state": {"method": "r²SCAN", "program": "our DFT code", "energy_above_hull_meV_per_atom": 0, "magnetic_order_without_4f_moments": "none"}, "notes_on_the_results": {"notes": ["Relaxing doubles the face's cell.", "Another cut of this face gives 1.03 J/m²."]}, "run_times": {"this_property": ["The learned potential PET-OMat, first guess at the structure, which DFT may not use (5 atoms): 10 s on 4 vCPUs (AMD EPYC).", "The learned potential PET-OMat, screening and relaxations of candidate slabs, 3 runs (at most 112 atoms): from 32 s (1 face) to 3.3 min (12 faces) on 16 vCPUs (AMD EPYC), summing to 4.4 min.", "Our DFT code, r²SCAN relaxation in a fixed cell (25 atoms, 40 k-points, cell with vacuum, 6 steps): 4.9 min on 4 vCPUs (Intel Xeon Platinum 8488C).", "Our DFT code, r²SCAN relaxation in a fixed cell, 3 runs (cell with vacuum, 5 steps): from 12 s (20 atoms, 50 k-points) to 60 s (40 atoms, 25 k-points) on 16 vCPUs, summing to 1.7 min.", "Our DFT code, r²SCAN single point, 5 runs: from 94 s (5 atoms, 1,848 k-points) to 4.8 min (25 atoms, 84 k-points, cell with vacuum) on 4 vCPUs (Intel Xeon), summing to 13 min.", "Our DFT code, r²SCAN single point, 2 runs (cell with vacuum): 47 s (20 atoms, 98 k-points) and 78 s (40 atoms, 56 k-points) on 16 vCPUs (Intel Xeon).", "Together these used 3.4 vCPU-hours.", "These runs were for 4 cuts of its faces together."]}}